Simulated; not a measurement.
{"formula": "K2Cu2Cl7", "space_group": "P-1", "property": "relaxed structure and formation energy", "method": {"name": "r²SCAN+rVV10", "program": "dft", "known_error": "On compounds with a large volume per atom in our tests, it missed measured formation enthalpies by 0.06 eV per atom and volumes by 1.7% on average. Its competing phases and elements may have used any of our builds. Put on one zero, their energies agreed within 0.13 meV per atom in nine of ten, but about one magnetic run in fifty ended in another state."}, "notes": ["The hull is built from a list of measured and predicted phases of these elements, in the same method. Most of those were relaxed by a learned potential and then loosely by DFT, which in a few left the potential's cell as it was.", "In our tests the cohesive energies of 22 transition metals missed by 0.4 eV per atom on average, and a compound carries its elements' errors in proportion.", "A label such as Cl1 counts that element's sites, in the structure's order.", "The formation energy is relative to bcc K, fcc Cu and Cl₂ molecules.", "Our list of phases has no other structure of this formula, so none was compared.", "Its gap is called direct or indirect in the zone of the magnetic cell, which is twice as large as the crystal's primitive cell and folds its bands.", "r²SCAN+rVV10 can choose the wrong magnetic order, or give one to a crystal that really has none."], "caution": "Some of these results are doubtful; see the notes after them.", "structure": {"cell": {"a": 4.074, "b": 8.132, "c": 8.517, "alpha": 111.87, "beta": 89, "gamma": 91.14}, "sites": [["K", "2i", 0.1933, 0.3142, 0.6963], ["Cu", "2i", 0.3314, 0.1828, 0.211], ["Cl", "1a", 0, 0, 0], ["Cl", "2i", 0.3274, 0.3816, 0.0945], ["Cl", "2i", 0.3105, 0.9855, 0.3275], ["Cl", "2i", 0.2611, 0.6719, 0.6122]], "relaxed_in": "r²SCAN+rVV10", "before_relaxation": {"source": "a calculated one from the Alexandria database", "space_group": "P-1", "cell": {"a": 5.123, "b": 7.501, "c": 8.75, "alpha": 107.3, "beta": 92.22, "gamma": 92.01}, "sites": [["K", "2i", 0.2893, 0.2882, 0.7177], ["Cu", "2i", 0.2642, 0.1895, 0.2096], ["Cl", "1a", 0, 0, 0], ["Cl", "2i", 0.2202, 0.4265, 0.1148], ["Cl", "2i", 0.2254, 0.9847, 0.3427], ["Cl", "2i", 0.3656, 0.6891, 0.6529]]}}, "values": {"formation_energy_eV_per_atom": -1.254, "energy_above_hull_meV_per_atom": 60, "cohesive_energy_eV_per_atom": 3.01, "band_gap_eV": 0.4, "gap_is_direct": false, "least_direct_gap_eV": 0.47, "density_g_per_cm3": 2.88, "volume_Å3_per_atom": 23.8, "magnetic_order": "antiferromagnetic", "kind_of_order_is_decided_in_this_method": true, "net_moment_μB_per_formula_unit": 0.0, "dimensions_of_bonding": 3, "is_polar": false, "nearest_neighbours_Å": {"Cu–Cl": 2.18, "K–Cl": 3.11}, "neighbours": {"K": "9 Cl at 3.11 to 3.44 Å", "Cu": "5 Cl (4 at 2.18 to 2.30 and 1 at 2.85 Å) [distorted CuCl₅ square pyramid; 1 more Cl at 3.30 Å]", "Cl1": "2 Cu at 2.30 Å (180° apart)", "Cl2": "1 Cu at 2.19 Å and 3 K (1 at 3.12, 1 at 3.25 and 1 at 3.28 Å)", "Cl3": "1 Cu at 2.18 Å and 3 K (1 at 3.11, 1 at 3.14 and 1 at 3.31 Å)", "Cl4": "2 Cu at 2.26 and 2.85 Å (105° apart) and 3 K (1 at 3.25, 1 at 3.28 and 1 at 3.44 Å)"}, "shortest_distances_of_other_pairs_Å": {"K–Cu": 3.9, "Cu–Cu": 3.96}, "lowest_mixture_of_other_formulas": [{"formula": "KCuCl3", "space_group": "P2_1/c", "share_of_atoms": 0.909, "formation_energy_eV_per_atom": -1.425, "structure_is_from": "the Materials Project"}, {"formula": "Cl2", "space_group": "Cmce", "share_of_atoms": 0.091, "formation_energy_eV_per_atom": -0.207, "structure_is_from": "the Materials Project"}], "energy_above_that_mixture_meV_per_atom": 60}, "notes_on_the_results": {"notes": ["DFT reaches this structure both by itself and after a learned potential has taken the relaxation's first steps. No distortion of lower symmetry was looked for, except any that an order of spins or orbitals brings, so the crystal may be unstable against one.", "The crystal's relaxation moved far from the starting structure.", "Through its 5 Cl, Cu shares corners with 3 Cu (Cu–Cl–Cu 105 to 180°). That count leaves out K.", "In r²SCAN+rVV10, a gap as narrow as this crystal's is often half the real one, or less."]}, "run_times": {"relaxation_and_ground_state": ["The learned potential PET-MAD, first guess at the structure, which DFT may not use (11 atoms): 18 s on 4 vCPUs (AMD EPYC).", "r²SCAN+rVV10 single point, 32 runs (spin-polarised): from 5 s (11 atoms, 48 k-points, light settings) to 33 s (11 atoms, 192 k-points) on 16 vCPUs, summing to 6.5 min.", "r²SCAN+rVV10 single point (11 atoms, 48 k-points, light settings): 11 s on 4 vCPUs (Intel Xeon).", "r²SCAN+rVV10 relaxation, 4 runs (11 atoms, spin-polarised): from 7 s (36 k-points, 2 steps) to 16 s (72 k-points, 6 steps) on 16 vCPUs, summing to 45 s.", "r²SCAN+rVV10 single point (22 atoms, 80 k-points, spin-polarised): 3.8 min on 16 vCPUs (Intel Xeon).", "r²SCAN+rVV10 single point with band energies, 3 runs (22 atoms, 80 k-points, spin-polarised): from 60 s (bands at 89 k-points) to 79 s (bands at 15 k-points) on 16 vCPUs (Intel Xeon), summing to 3.3 min.", "Together these used 3.9 vCPU-hours."]}}